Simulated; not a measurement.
{"formula": "C10H14NO5P", "space_group": "P2_1", "property": "orbital make-up of the electronic states", "method": {"name": "r²SCAN+rVV10, with Löwdin's projections of the states", "program": "our DFT code", "known_error": "In our tests on 61 crystals, our DFT code and VASP agreed within 0.05 eV on a centre and 1 point on a share nine times in ten, but another choice of orbitals often changes a share by 10 to 60% of itself, and typically moves a centre by 0.1 eV, or by 0.3 for an early metal's d and 0.7 for a metal's p."}, "notes": ["Our DFT code projects the states on free atoms' orbitals, made orthogonal by Löwdin's method, and our own script averages over energy, so counts and shares are approximate.", "A shell's centre is the mean energy of the middle 80% of its filled states, over all its element's atoms, and its marks are the means around their 10% and 90% points. Its count includes its share of the bonds, so a formally empty shell has one too.", "What a shell has below the lowest energy that is counted, as in the 2s bands of N, O and F, is left out, so its count can be short.", "Energies are from the valence-band top, and states are counted down to −12 eV. A shell may have gaps between its marks, so its centre is a mean and needn't be a level. Weight in a distant band can pull a mark far out, and the centre too.", "The shares of the highest filled and the lowest empty state are means over any states that are degenerate with them. Those within 0.3 eV can differ, since a flatter band nearby can outweigh that state.", "The rest of the states lies in shells that aren't named, such as most elements' outer s, or in no orbital, as between the atoms.", "The remaining notes are on the crystal's structure and ground state.", "In a crystal of molecules, the gap in r²SCAN+rVV10 was typically 35 to 45% narrower than by G₀W₀ in our tests."], "values": {"filled_shells": {"C 2p": {"electrons_per_atom": 2.8, "centre_eV": -4.48, "lower_mark_eV": -8.7, "upper_mark_eV": -0.9}, "H 1s": {"electrons_per_atom": 0.6, "centre_eV": -5.55, "lower_mark_eV": -9.9, "upper_mark_eV": -2.4}, "P 3p": {"electrons_per_atom": 1.3, "centre_eV": -6.41, "lower_mark_eV": -9.5, "upper_mark_eV": -3.1}, "O 2p": {"electrons_per_atom": 4.8, "centre_eV": -3.92, "lower_mark_eV": -8.4, "upper_mark_eV": -1.4}, "N 2p": {"electrons_per_atom": 3.8, "centre_eV": -5.09, "lower_mark_eV": -9.8, "upper_mark_eV": -0.3}}, "shares_within_0.3_eV_of_the_valence_band_top_percent": {"C 2p": 63, "N 2p": 19, "O 2p": 12, "H 1s": 3, "P 3p": 1, "the rest": 2}, "shares_within_0.3_eV_of_the_conduction_band_bottom_percent": {"C 2p": 87, "H 1s": 2, "O 2p": 2, "the rest": 9}, "shares_of_the_highest_filled_state_percent": {"C 2p": 98, "O 2p": 1, "H 1s": 1}, "shares_of_the_lowest_empty_state_percent": {"C 2p": 87, "O 2p": 2, "H 1s": 2, "the rest": 9}}, "structure": {"cell": {"a": 4.792, "b": 5.177, "c": 22.731, "beta": 94.37}, "sites": [["C", "2a", 0.0423, -0.0528, 0.0928], ["C", "2a", 0.0031, 0.8812, 0.151], ["C", "2a", 0.0285, 0.634, 0.3493], ["C", "2a", 0.1172, 0.3313, 0.9535], ["C", "2a", 0.1268, 0.3239, 0.2724], ["C", "2a", 0.2009, 0.1989, 0.8377], ["C", "2a", 0.2065, 0.3261, 0.6438], ["C", "2a", 0.1816, 0, 0.2007], ["C", "2a", 0.3195, 0.1496, 0.9421], ["C", "2a", 0.3617, 0.0845, 0.884], ["H", "2a", 0.2021, 0.0874, 0.0838], ["H", "2a", 0.0815, 0.3828, 0.9986], ["H", "2a", 0.1341, 0.4805, 0.6139], ["H", "2a", 0.2351, 0.147, 0.7926], ["H", "2a", 0.1935, 0.7621, 0.4949], ["H", "2a", 0.2119, 0.7326, 0.3343], ["H", "2a", 0.2759, 0.4096, 0.6865], ["H", "2a", 0.262, 0.8871, 0.6997], ["H", "2a", 0.2907, 0.8521, 0.2282], ["H", "2a", 0.3378, 0.1304, 0.1849], ["H", "2a", 0.3832, 0.2335, 0.6251], ["H", "2a", 0.4442, 0.0594, 0.9783], ["H", "2a", 0.5211, 0.9451, 0.8746], ["H", "2a", 0.5571, 0.318, 0.4202], ["P", "2a", 0.1344, 0.4842, 0.4201], ["O", "2a", 0.0003, 0.1416, 0.2375], ["O", "2a", 0.1177, 0.8644, 0.5553], ["O", "2a", 0.2856, 0.6934, 0.4596], ["O", "2a", 0.3581, 0.2762, 0.4076], ["O", "2a", 0.3741, 0.3832, 0.2715], ["N", "2a", 0.0555, 0.9339, 0.693]], "relaxed_in": "r²SCAN+rVV10", "starting_structure": "a measured one from the Crystallography Open Database"}, "ground_state": {"method": "r²SCAN+rVV10", "program": "our DFT code", "energy_above_hull_meV_per_atom": 168, "magnetic_order": "none"}, "notes_on_the_results": {"notes": ["The remaining notes are on the crystal's structure and ground state.", "Its volume ends 8% smaller and its cell's b ends 6% shorter than in the measured structure from which it began. The calculation leaves out thermal and zero-point expansion."]}, "run_times": {"this_property": ["Our DFT code, r²SCAN+rVV10 single point with density of states (62 atoms, 90 k-points, 396-point k-mesh for the density of states): 4.3 min on 16 vCPUs (Intel Xeon)."]}}